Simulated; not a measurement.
{"formula": "YMg2Au", "space_group": "F-43m", "property": "plasma frequency and Fermi velocity", "method": {"name": "r²SCAN", "program": "The DFT code and BoltzTraP2 26.3.1", "known_error": "In our tests on 28 metals, its plasma frequencies missed the measured ones by 13% in the median and were mostly too high, most of all in the magnets Fe and FeSn, at 1.7 and 2.6 times the measured."}, "notes": ["BoltzTraP2 interpolated the bands from 511 irreducible k-points. The sums over the Fermi surface are at 300 K, without spin–orbit coupling. The plasma frequency is Drude's, unscreened. All electrons are taken to have one mean free path λ, which isn't calculated. Correlations that make electrons heavier are left out."], "structure": {"cell": {"a": 6.99}, "sites": [["Y", "4a", 0, 0, 0], ["Mg", "4b", 0.5, 0.5, 0.5], ["Mg", "4c", 0.25, 0.25, 0.25], ["Au", "4d", 0.75, 0.75, 0.75]], "relaxed_in": "r²SCAN", "starting_structure": "a calculated one from the Open Quantum Materials Database"}, "values": {"plasma_frequency_eV": 3.42, "rms_fermi_velocity_1e5_m_per_s": 4.78, "resistivity_times_mean_free_path_1e-16_ohm_m2": 22.0}, "ground_state": {"method": "r²SCAN", "program": "dft", "energy_above_hull_meV_per_atom": 95, "magnetic_order": "none"}, "notes_on_the_results": {"notes": ["On their own k-mesh, these sums have 0.42 states per eV and atom at the Fermi level.", "The remaining notes are on the crystal's structure and ground state.", "Another structure of this formula, one from Alexandria in space group Cmcm, lies 82 meV per atom below the crystal."]}, "run_times": {"this_property": ["r²SCAN single point with band energies, 7 runs (4 atoms, 8×8×8 k-mesh): from 9 s (bands at 45 k-points) to 35 s (bands at 320 k-points) on 4 vCPUs (Intel Xeon), summing to 2.2 min.", "BoltzTraP2, band interpolation and Boltzmann transport, 4 runs (4 atoms, 4 bands): from 7 s (45 irreducible k-points) to 16 s (511 irreducible k-points) on 4 vCPUs (AMD EPYC), summing to 43 s.", "Together these used 12 vCPU-minutes."]}}